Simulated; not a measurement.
{"material": "amorphous Sc₀.₆La₀.₄O₁.₅ on monolayer MoS₂", "family": "amorphous insulators on monolayer channels", "design": {"channel": "MoS2", "host": "Sc", "guest": "La", "share": 0.4, "nitrogen": 0}, "what": "one cell of amorphous Sc₀.₆La₀.₄O₁.₅", "formula": "La16Sc24O60", "method": "Quenched from the melt with the learned potential PET-MAD, which also gave the vibrations, and relaxed with its cell in r²SCAN (our DFT code). The gap with vibrations is from one snapshot, so its difference from the gap at rest is noisy. A gap is at Γ. It passes over one filled level for every 20 anions, and up to as many empty ones that are spread over fewer than ten atoms. The optical permittivity is from r²SCAN in VASP.", "check_against_measurements": {"summary": "This method failed its check, against 20 barriers for holes by photoemission on MoS₂ and WS₂ of one or more layers. A change of insulator was 1.31 eV off (root mean square), where 0.5 was allowed and predicting no change gives 1.28. The values were 1.0 eV off, and the worst, one each of TiO₂ and ZnO, 2.5 eV. Three changes of channel on silica were 0.95 eV off, against 0.57. Six conduction edges by internal photoemission were from 0.4 eV too low to 1.4 eV too high. These figures are from before hydrogen was tethered to the anions in the melt. The channel's gap, which the barrier for electrons subtracts, is unchecked, as are the density, the permittivity and the bonds.", "properties": {}}, "caveats": ["By our own rule, a cell is partly crystallised if its cations' strongest Bragg peak is over half a perfect crystal's. Glassy ones have 0.15 to 0.4 of it, and some lie between.", "The hybrid's gaps of these glasses can miss those of real films by about 2 eV either way. Silica's is 9.9 eV against a measured 8.9 (Afanas'ev and Stesmans, 2000)."], "quench_ps": 14.1, "partly_crystallised": false, "density_g_cm3": 4.832, "optical_permittivity_zz": 4.182, "gap_ev": {"r2scan": 4.288, "hse06": 5.346, "dielectric_dependent_pbe0": 5.994, "dielectric_dependent_pbe0_with_vibrations": 5.756}, "cations": {"La": {"anions_around": 6.875, "median_bond_angstrom": 2.462}, "Sc": {"anions_around": 5.625, "median_bond_angstrom": 2.094}}, "largest_force_left_ev_angstrom": 0.04, "structure_from_learned_potential": {"lattice_angstrom": [[11.321, 0.0, 0.0], [0.0, 11.321, 0.0], [0.0, 0.0, 11.321]], "sites_fractional": [["Sc", 0.9693, 0.49, 0.7333], ["Sc", 0.5104, 0.6019, 0.8334], ["O", 0.2869, 0.2801, 0.7414], ["La", 0.1144, 0.28, 0.2173], ["La", 0.9221, 0.9917, 0.718], ["O", 0.1234, 0.0819, 0.7033], ["Sc", 0.7625, 0.318, 0.122], ["La", 0.451, 0.4191, 0.5633], ["O", 0.0933, 0.5616, 0.6075], ["O", 0.2121, 0.4517, 0.3207], ["Sc", 0.687, 0.3782, 0.7476], ["O", 0.0221, 0.3423, 0.4729], ["Sc", 0.0117, 0.5012, 0.0635], ["La", 0.8167, 0.1095, 0.3483], ["O", 0.8436, 0.2836, 0.2703], ["O", 0.4774, 0.8251, 0.416], ["O", 0.5523, 0.274, 0.686], ["Sc", 0.9022, 0.2614, 0.5966], ["O", 0.488, 0.0438, 0.6999], ["O", 0.8298, 0.4432, 0.8491], ["La", 0.7793, 0.4218, 0.3965], ["Sc", 0.2323, 0.6536, 0.6724], ["Sc", 0.1424, 0.1755, 0.8454], ["O", 0.7153, 0.965, 0.6554], ["O", 0.679, 0.4764, 0.1183], ["O", 0.0227, 0.3141, 0.7465], ["O", 0.1528, 0.1776, 0.0314], ["O", 0.2523, 0.8902, 0.3145], ["Sc", 0.4483, 0.3078, 0.2886], ["O", 0.6173, 0.9749, 0.935], ["Sc", 0.6015, 0.1048, 0.0696], ["O", 0.0604, 0.8604, 0.6253], ["La", 0.2677, 0.9388, 0.7015], ["O", 0.3825, 0.2615, 0.4541], ["La", 0.1888, 0.224, 0.5564], ["Sc", 0.2947, 0.7345, 0.3961], ["Sc", 0.4848, 0.7189, 0.5651], ["Sc", 0.2034, 0.8112, 0.1611], ["O", 0.975, 0.1152, 0.8848], ["La", 0.6862, 0.8645, 0.4119], ["O", 0.3009, 0.0767, 0.8673], ["O", 0.4054, 0.5973, 0.4607], ["Sc", 0.5165, 0.392, 0.0384], ["Sc", 0.0735, 0.5056, 0.4146], ["La", 0.2514, 0.4418, 0.8788], ["Sc", 0.8773, 0.2613, 0.8869], ["O", 0.2004, 0.9394, 0.0482], ["O", 0.7877, 0.2104, 0.7297], ["O", 0.449, 0.2346, 0.9724], ["O", 0.8854, 0.6373, 0.0406], ["O", 0.5866, 0.2583, 0.1779], ["O", 0.9298, 0.3427, 0.0465], ["O", 0.2485, 0.0438, 0.5011], ["O", 0.8843, 0.5954, 0.4572], ["O", 0.7288, 0.2211, 0.9818], ["O", 0.0303, 0.8563, 0.2006], ["O", 0.5051, 0.7683, 0.7358], ["Sc", 0.7435, 0.5498, 0.968], ["La", 0.0767, 0.9516, 0.4098], ["O", 0.6087, 0.0576, 0.4395], ["O", 0.1367, 0.6551, 0.093], ["Sc", 0.7575, 0.6052, 0.61], ["O", 0.5715, 0.4282, 0.3868], ["O", 0.9482, 0.1002, 0.533], ["O", 0.3056, 0.7758, 0.5735], ["O", 0.7416, 0.0207, 0.1638], ["Sc", 0.2683, 0.535, 0.1705], ["Sc", 0.9884, 0.7194, 0.5503], ["O", 0.6494, 0.6853, 0.4967], ["O", 0.8189, 0.435, 0.6188], ["O", 0.4286, 0.4509, 0.1887], ["O", 0.0664, 0.537, 0.8755], ["O", 0.3608, 0.5463, 0.7237], ["O", 0.3118, 0.1954, 0.226], ["O", 0.3428, 0.6874, 0.2272], ["O", 0.0186, 0.0999, 0.2719], ["O", 0.8937, 0.8408, 0.4322], ["O", 0.9829, 0.4996, 0.2492], ["La", 0.9189, 0.6985, 0.2598], ["Sc", 0.6408, 0.1291, 0.6032], ["O", 0.7052, 0.7436, 0.2395], ["O", 0.6436, 0.6871, 0.9275], ["O", 0.1119, 0.695, 0.4054], ["O", 0.6013, 0.449, 0.8908], ["La", 0.0426, 0.7404, 0.9149], ["O", 0.7511, 0.2423, 0.4953], ["La", 0.0053, 0.0237, 0.0735], ["La", 0.5385, 0.6103, 0.2835], ["Sc", 0.5891, 0.9196, 0.7726], ["La", 0.405, 0.031, 0.3547], ["O", 0.9028, 0.8872, 0.9322], ["O", 0.8928, 0.6683, 0.7028], ["O", 0.4018, 0.5285, 0.9706], ["O", 0.459, 0.0251, 0.1421], ["La", 0.7303, 0.8422, 0.0434], ["O", 0.2107, 0.7592, 0.8046], ["O", 0.6055, 0.5336, 0.6783], ["Sc", 0.43, 0.1845, 0.8014], ["Sc", 0.3152, 0.0931, 0.0543], ["O", 0.1741, 0.4206, 0.071]]}, "structure_after_r2scan": {"lattice_angstrom": [[11.088, -0.137, 0.234], [-0.137, 11.736, -0.066], [0.234, -0.066, 11.261]], "sites_fractional": [["Sc", 0.9728, 0.4913, 0.7234], ["Sc", 0.5118, 0.6009, 0.8402], ["O", 0.2828, 0.273, 0.7406], ["La", 0.1113, 0.2828, 0.2217], ["La", 0.9222, 0.9961, 0.7215], ["O", 0.1246, 0.0766, 0.7071], ["Sc", 0.7582, 0.3177, 0.121], ["La", 0.4496, 0.4229, 0.5648], ["O", 0.0952, 0.5665, 0.5939], ["O", 0.21, 0.4569, 0.3087], ["Sc", 0.6855, 0.3803, 0.7449], ["O", 0.0238, 0.3444, 0.4636], ["Sc", 0.0091, 0.5033, 0.079], ["La", 0.8161, 0.1104, 0.344], ["O", 0.8524, 0.2751, 0.258], ["O", 0.4715, 0.8281, 0.4348], ["O", 0.5497, 0.2758, 0.6817], ["Sc", 0.9032, 0.2631, 0.5929], ["O", 0.4906, 0.0464, 0.7038], ["O", 0.8313, 0.4453, 0.8415], ["La", 0.7913, 0.4144, 0.3929], ["Sc", 0.2183, 0.647, 0.7005], ["Sc", 0.1462, 0.1699, 0.8477], ["O", 0.7167, 0.971, 0.6494], ["O", 0.6782, 0.471, 0.1202], ["O", 0.0211, 0.3169, 0.7388], ["O", 0.1497, 0.1786, 0.0351], ["O", 0.2577, 0.8829, 0.3159], ["Sc", 0.4434, 0.307, 0.2904], ["O", 0.6264, 0.9703, 0.9335], ["Sc", 0.6167, 0.0975, 0.0681], ["O", 0.055, 0.8664, 0.6186], ["La", 0.267, 0.9355, 0.6931], ["O", 0.3732, 0.272, 0.4582], ["La", 0.184, 0.2158, 0.554], ["Sc", 0.2972, 0.7326, 0.3992], ["Sc", 0.4765, 0.7129, 0.5749], ["Sc", 0.208, 0.8115, 0.162], ["O", 0.9689, 0.1215, 0.8882], ["La", 0.6839, 0.8651, 0.4288], ["O", 0.2991, 0.0757, 0.8685], ["O", 0.4088, 0.5958, 0.4581], ["Sc", 0.5129, 0.3887, 0.0391], ["Sc", 0.0773, 0.5095, 0.4125], ["La", 0.2531, 0.4284, 0.8799], ["Sc", 0.8785, 0.2669, 0.8801], ["O", 0.2084, 0.946, 0.0608], ["O", 0.7824, 0.2159, 0.728], ["O", 0.4273, 0.2517, 0.9655], ["O", 0.8864, 0.6318, 0.0426], ["O", 0.5831, 0.2521, 0.1777], ["O", 0.9215, 0.3585, 0.0343], ["O", 0.2523, 0.0419, 0.4965], ["O", 0.8818, 0.5956, 0.4569], ["O", 0.7223, 0.2259, 0.9781], ["O", 0.0293, 0.853, 0.1958], ["O", 0.5096, 0.769, 0.7426], ["Sc", 0.7454, 0.5434, 0.9689], ["La", 0.0755, 0.952, 0.4074], ["O", 0.6075, 0.0568, 0.4396], ["O", 0.1385, 0.654, 0.0963], ["Sc", 0.7578, 0.6014, 0.6049], ["O", 0.5792, 0.4275, 0.3899], ["O", 0.9594, 0.1074, 0.5344], ["O", 0.2931, 0.7574, 0.5827], ["O", 0.7505, 0.0218, 0.1562], ["Sc", 0.2783, 0.5393, 0.1577], ["Sc", 0.9929, 0.721, 0.5486], ["O", 0.6475, 0.6898, 0.5056], ["O", 0.819, 0.4326, 0.6122], ["O", 0.4302, 0.4463, 0.1932], ["O", 0.0963, 0.554, 0.8389], ["O", 0.3593, 0.551, 0.7312], ["O", 0.3084, 0.1958, 0.2304], ["O", 0.352, 0.685, 0.2274], ["O", 0.0219, 0.0954, 0.2716], ["O", 0.8945, 0.8343, 0.4354], ["O", 0.9709, 0.4971, 0.2538], ["La", 0.9169, 0.6996, 0.2655], ["Sc", 0.6402, 0.1315, 0.6038], ["O", 0.7055, 0.7509, 0.2432], ["O", 0.6443, 0.6775, 0.938], ["O", 0.1104, 0.6944, 0.395], ["O", 0.5984, 0.4503, 0.8917], ["La", 0.0406, 0.739, 0.9259], ["O", 0.7547, 0.2382, 0.4919], ["La", 0.0055, 0.0208, 0.075], ["La", 0.5448, 0.6026, 0.2866], ["Sc", 0.587, 0.9234, 0.771], ["La", 0.4104, 0.0257, 0.3488], ["O", 0.906, 0.8855, 0.933], ["O", 0.8923, 0.6612, 0.6996], ["O", 0.3958, 0.527, 0.9812], ["O", 0.4607, 0.031, 0.1374], ["La", 0.7259, 0.8356, 0.0431], ["O", 0.2044, 0.7797, 0.8095], ["O", 0.6039, 0.5306, 0.6821], ["Sc", 0.4265, 0.1867, 0.7987], ["Sc", 0.3137, 0.0986, 0.0574], ["O", 0.1684, 0.4235, 0.0701]]}, "run_times": ["r²SCAN and HSE06 on the channel in our DFT code, 2 runs (3 to 12 atoms): 8 to 30 s each on 16 vCPUs (AMD EPYC, Intel Xeon).", "melt, quench and vibrations of the glass with PET-MAD, 6 runs (100 atoms): 1,692 to 2,012 s each on 4 vCPUs (AMD EPYC).", "r²SCAN relaxation of the glass in our DFT code, 6 runs (100 atoms): 200 to 399 s each on 16 vCPUs (AMD EPYC, Intel Xeon).", "levels of the glass in our DFT code, once with HSE06 and twice with dielectric-dependent PBE0, 6 runs (100 atoms): 235 to 506 s each on 16 vCPUs (AMD EPYC, Intel Xeon).", "melt and quench of the film with PET-MAD, 16 runs (122 atoms): 839 to 2,504 s each on 4 vCPUs (AMD EPYC, Intel Xeon).", "relaxation of the sheet on the film with PET-MAD and D3, 16 runs (158 atoms): 248 to 758 s each on 4 vCPUs (AMD EPYC, Intel Xeon).", "r²SCAN+rVV10 relaxation of the stack in our DFT code, 15 runs (158 atoms): 78 to 184 s each on 16 vCPUs (AMD EPYC, Intel Xeon).", "r²SCAN+rVV10 relaxation of the stack in our DFT code, with no result as it stopped with an error, 2 runs: 358 to 585 s each on 16 vCPUs (AMD EPYC)."]}